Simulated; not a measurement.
{"formula": "Cs2NpBr4F2", "space_group": "C2/m", "property": "electric field gradients and quadrupole couplings", "method": {"name": "r²SCAN+U (U = 1 eV on Np)", "program": "dft", "known_error": "In our tests on 74 crystals, none a known magnet or with a U, 83 quadrupole couplings lay typically 10% from the measured ones, but small ones can be far off, and in four salts with nearly degenerate d orbitals Fe's Mössbauer splittings were mostly 1.6 to 3 times too large."}, "notes": ["The gradients are for atoms at rest. Vzz is the tensor's principal value of largest size. A coupling is the size of eQVzz/h, for the isotope's tabulated quadrupole moment Q (Stone, IAEA, INDC(NDS)-0833, 2021).", "Spin–orbit coupling is left out, which can move the gradients at and beside Np. In our tests it moved some heavy elements' by next to nothing, and Bi's in Bi₂Se₃ by over half.", "The gradients are those of the magnetic state, whose order, uneven filling of the orbitals or slight distortion can give a site a gradient or an asymmetry that the structure's symmetry forbids. Where it makes a site's atoms differ, the largest is given. An NQR line leaves out the hyperfine field of that order, which would split it.", "The remaining notes are on the crystal's structure and ground state.", "The ground state's moments on neptunium are the spins alone, without the orbital moments that spin–orbit coupling brings. The real moments on neptunium, and their order, may be quite different, or they may vanish.", "r²SCAN+U can choose the wrong magnetic order, or give one to a crystal that really has none."], "caution": "The crystal's structure or ground state is in some doubt; see the notes after the results.", "structure": {"cell": {"a": 12.498, "b": 8.105, "c": 6.175, "beta": 102.4}, "sites": [["Cs", "4i", 0.3304, 0, 0.6697], ["Np", "2a", 0, 0, 0], ["Br", "8j", 0.1004, 0.2515, 0.7988], ["F", "4i", 0.1351, 0, 0.2668]], "relaxed_in": "r²SCAN+U (U = 1 eV on Np)", "starting_structure": "a calculated one from the Alexandria database"}, "values": {"sites": {"Cs": {"Vzz_1e21_V_per_m2": 4.07, "asymmetry": 0.39, "isotope": "133Cs", "quadrupole_coupling_size_MHz": 0.337, "highest_NQR_line_MHz": 0.071}, "Np": {"Vzz_1e21_V_per_m2": null}, "Br": {"Vzz_1e21_V_per_m2": 11.7, "asymmetry": 0.54, "Vzz_axis": "towards a neighbouring Np", "isotope": "79Br", "quadrupole_coupling_size_MHz": 87.4, "highest_NQR_line_MHz": 45.8}, "F": {"Vzz_1e21_V_per_m2": 3.62, "asymmetry": 0.27}}}, "ground_state": {"method": "r²SCAN+U", "program": "dft", "energy_above_hull_meV_per_atom": 30, "magnetic_order": "ferromagnetic", "kind_of_order_is_decided_in_this_method": false}, "notes_on_the_results": {"notes": ["In 10²¹ V/m², Vzz comes out as −50.6 (asymmetry 0.11) at Np. That isn't given as a value, since the f shell may be partly filled, and this calculation can't be relied on for which of its orbitals are filled.", "By Löwdin's projections, Br's p orbital along the axis of Vzz holds 1.70 electrons, and the two across it 1.83 each on average. These counts move charge from anions to cations, so they compare only between sites with like neighbours, and to about 0.03 electron. In our tests an imbalance of under 0.2 electron followed the gradient poorly.", "The remaining notes are on the crystal's structure and ground state.", "The magnetic order is undecided, since the lowest states are too close to rank with confidence.", "The gap depends on the order: in r²SCAN+U and on the same k-points, another state, with opposed spins and no net moment, has a gap that is 0.18 eV wider.", "The electrons with a U may settle in several states, and this is the lowest that a search found in this cell."]}, "run_times": {"this_property": ["r²SCAN+U single point with electric field gradients (9 atoms, 144 k-points, spin-polarised): 28 s on 16 vCPUs (Intel Xeon).", "r²SCAN+U single point (9 atoms, 144 k-points, spin-polarised): 22 s on 16 vCPUs (AMD EPYC).", "Together these used 13 vCPU-minutes."]}}